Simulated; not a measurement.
{"formula": "Ba2Pt4Ga3Ge", "space_group": "P-4m2", "property": "relaxed structure and formation energy", "method": {"name": "r²SCAN", "program": "our DFT code", "known_error": "On alloys and other crystals with few anions or none in our tests, it missed measured formation enthalpies by 0.05 eV per atom and volumes by 1.5% on average. Its competing phases and elements may have used any of our builds. Put on one zero, their energies agreed within 0.13 meV per atom in nine of ten, but about one magnetic run in fifty ended in another state."}, "notes": ["A learned potential took the relaxation's first steps, and DFT finished it. No distortion of lower symmetry was looked for, except any that an order of spins or orbitals brings, so the crystal may be unstable against one.", "The values with spin–orbit coupling rest on a further run, with no atom moved. All the others leave it out. In our tests on six compounds, our DFT code and VASP differed by 0.01 eV per atom on average in the coupling's effect on the formation energy.", "The hull is built from a list of measured and predicted phases of these elements, in the same method. Most of those were relaxed by a learned potential and then loosely by DFT, which in a few left the potential's cell as it was.", "In our tests the cohesive energies of 22 transition metals missed by 0.4 eV per atom on average, and a compound carries its elements' errors in proportion.", "The states at the Fermi level are averaged over about 0.1 eV.", "A label such as Pt1 counts that element's sites, in the structure's order.", "The formation energy is relative to bcc Ba, fcc Pt, α-Ga and diamond Ge.", "Our list of phases has no other structure of this formula, so none was compared."], "values": {"formation_energy_eV_per_atom": -0.855, "energy_above_hull_meV_per_atom": 53, "cohesive_energy_eV_per_atom": 4.77, "band_gap_eV": 0.0, "states_at_fermi_level_per_eV_per_atom": 0.53, "unenhanced_sommerfeld_coefficient_mJ_per_K2_per_mol_of_atoms": 1.25, "density_g_per_cm3": 10.59, "volume_Å3_per_atom": 20.97, "magnetic_order": "none", "formation_energy_with_spin_orbit_eV_per_atom": -0.827, "band_gap_with_spin_orbit_eV": 0.0, "states_at_fermi_level_with_spin_orbit_per_eV_per_atom": 0.55, "dimensions_of_bonding": 3, "is_polar": false, "nearest_neighbours_Å": {"Pt–Ga": 2.58, "Pt–Ge": 2.58, "Ba–Pt": 3.4}, "neighbours": {"Ba": "8 Pt (4 at 3.40 and 4 at 3.47 Å), 6 Ga (2 at 3.43 and 4 at 3.46 Å) and 2 Ge at 3.43 Å", "Pt1 and Pt2": "4 Ga at 2.58 Å, 4 Pt at 3.20 Å and 4 Ba at 3.40 Å", "Pt3": "3 Ga (2 at 2.58 and 1 at 2.65 Å), 2 Ge at 2.58 Å and 4 Ba at 3.47 Å", "Ga1": "4 Pt at 2.58 Å, 4 Ge at 3.20 Å and 4 Ba at 3.43 Å", "Ga2": "5 Pt (4 at 2.58 and 1 at 2.65 Å) and 4 Ba at 3.46 Å", "Ge": "4 Pt at 2.58 Å, 4 Ga at 3.20 Å and 4 Ba at 3.43 Å"}, "lowest_mixture_of_other_formulas": [{"formula": "BaPt2Ga2", "space_group": "P2_1/c", "share_of_atoms": 0.5, "formation_energy_eV_per_atom": -0.92, "structure_is_from": "the Materials Project"}, {"formula": "BaPtGe", "space_group": "P2_13", "share_of_atoms": 0.3, "formation_energy_eV_per_atom": -1.021, "structure_is_from": "the Materials Project"}, {"formula": "PtGa", "space_group": "P6_3/mmc", "share_of_atoms": 0.2, "formation_energy_eV_per_atom": -0.708, "structure_is_from": "Alexandria"}], "energy_above_that_mixture_meV_per_atom": 53}, "structure": {"cell": {"a": 4.53, "c": 10.216}, "sites": [["Ba", "2g", 0, 0.5, 0.248], ["Pt", "1a", 0, 0, 0], ["Pt", "1b", 0.5, 0.5, 0], ["Pt", "2g", 0, 0.5, 0.6206], ["Ga", "1c", 0.5, 0.5, 0.5], ["Ga", "2g", 0, 0.5, 0.8799], ["Ge", "1d", 0, 0, 0.5]], "relaxed_in": "r²SCAN", "before_relaxation": {"source": "a calculated one from the Alexandria database", "space_group": "P-4m2", "cell": {"a": 4.585, "c": 10.239}, "sites": [["Ba", "2g", 0, 0.5, 0.2476], ["Pt", "1a", 0, 0, 0], ["Pt", "1b", 0.5, 0.5, 0], ["Pt", "2g", 0, 0.5, 0.6197], ["Ga", "1c", 0.5, 0.5, 0.5], ["Ga", "2g", 0, 0.5, 0.8793], ["Ge", "1d", 0, 0, 0.5]]}}, "notes_on_the_results": {"notes": ["No lower state came from starting with parallel spins."]}, "run_times": {"relaxation_and_ground_state": ["The learned potential PET-MAD, first guess at the structure, which DFT may not use (10 atoms): 14 s on 4 vCPUs (AMD EPYC).", "Our DFT code, r²SCAN single point, 5 runs (10 atoms): from 16 s (144 k-points, light settings) to 28 s (432 k-points) on 4 vCPUs (AMD EPYC), summing to 1.9 min.", "Our DFT code, r²SCAN relaxation (10 atoms, 192 k-points, 6 steps): 13 s on 16 vCPUs (AMD EPYC).", "Our DFT code, r²SCAN single point with band energies (10 atoms, 216 k-points, bands at 121 k-points): 20 s on 16 vCPUs (AMD EPYC).", "Our DFT code, r²SCAN single point with density of states (10 atoms, 147 k-points, 1,176-point k-mesh for the density of states): 19 s on 16 vCPUs (AMD EPYC).", "Our DFT code, r²SCAN+SOC single point with density of states (10 atoms, 147 k-points, 1,176-point k-mesh for the density of states): 55 s on 16 vCPUs (AMD EPYC).", "Together these used 37 vCPU-minutes."]}}